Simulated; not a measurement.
{"formula": "Tl2V3Br8", "space_group": "C2/m", "property": "magnetic ground state among collinear orders", "method": {"name": "r²SCAN+U+rVV10 (U = 1 eV on V)", "program": "dft", "known_error": "On oxides and halides with a U in our tests, it told rightly whether a magnet has a net moment or is an antiferromagnet in 158 of 184, missed measured ordered moments by 0.3 μB on average, and gave an order to 10 of 11 that really have none. Its competing phases and elements may have used any of our builds. Put on one zero, their energies agreed within 0.13 meV per atom in nine of ten, but about one magnetic run in fifty ended in another state."}, "notes": ["The moments are spins alone, and a site's is that within a sphere whose radius is about 0.4 of its atom's shortest bond.", "A label such as V1 counts that element's sites, in the structure's order.", "The values with spin–orbit coupling rest on a further run, with no atom moved and the spins started along c. All the others leave it out.", "In our tests on five chlorides and bromides, the gap in r²SCAN with a U was up to 1.5 eV too narrow.", "With spin–orbit coupling a gap in r²SCAN+U+rVV10 is usually too narrow, so it needn't be nearer the real one than the gap without."], "caution": "Some of these results are doubtful; see the notes after them.", "structure": {"cell": {"a": 15.881, "b": 7.701, "c": 6.784, "beta": 106.47}, "sites": [["Tl", "4i", 0.2604, 0, 0.8337], ["V", "2a", 0, 0, 0], ["V", "4h", 0, 0.2538, 0.5], ["Br", "4i", 0.0971, 0, 0.3935], ["Br", "4i", 0.3954, 0, 0.5613], ["Br", "8j", 0.0946, 0.2412, 0.8898]], "relaxed_in": "r²SCAN+U+rVV10 (U = 1 eV on V)", "starting_structure": "a calculated one from the Alexandria database"}, "values": {"magnetic_order": "ferrimagnetic", "kind_of_order_is_decided_in_this_method": false, "net_moment_μB_per_formula_unit": 3.0, "magnetisation_T": 0.088, "site_moments_μB": {"V1": 2.57, "V2": [2.58, -2.58]}, "with_spin_orbit": {"sizes_of_spin_moments_μB": {"V": 2.57}, "net_spin_moment_μB_per_formula_unit": 3.0}, "without_it_on_the_same_k_points": {"sizes_of_spin_moments_μB": {"V": 2.57}, "net_spin_moment_μB_per_formula_unit": 3.0}, "list_of_orders": [{"order": "spins opposed in all of the V2–V2 pairs at 3.83 Å, none of the V1–V2 pairs at 3.93 Å, none of the V1–V1 pairs at 6.80 Å and half of the V1–V2 pairs at 7.89 Å", "energy_meV_per_magnetic_atom": -1.1}, {"order": "the ground state's order (spins opposed in all of the V2–V2 pairs at 3.83 Å, half of the V1–V2 pairs at 3.93 Å, none of the V1–V1 pairs at 6.80 Å and half of the V1–V2 pairs at 7.89 Å)", "energy_meV_per_magnetic_atom": -0.7}, {"order": "spins opposed in all of the V2–V2 pairs at 3.83 Å, half of the V1–V2 pairs at 3.93 Å, all of the V1–V1 pairs at 6.80 Å and half of the V1–V2 pairs at 7.89 Å", "energy_meV_per_magnetic_atom": -0.6}, {"order": "parallel spins", "energy_meV_per_magnetic_atom": 0}]}, "ground_state": {"method": "r²SCAN+U+rVV10", "program": "dft", "energy_above_hull_meV_per_atom": 58}, "notes_on_the_results": {"notes": ["By their coarse meshes of k-points, the list's energies can be several meV off.", "The magnetic order is undecided, since the lowest states are too close to rank with confidence. One of them has opposed spins and no net moment, and the values are for another. Spins are opposed in all of the V2–V2 pairs at 3.79 Å and in all at 3.91 Å.", "This is the lowest state found from 13 collinear starts. The list's distances and energies, per V, are from rougher runs with fewer k-points, on the structure relaxed from parallel spins. With the two compared states relaxed and with the full k-points, this state lies 2.5 meV per V below parallel spins. The order that is lowest in the list has no final run to set against this one, so the pattern of the opposed spins is in doubt. The gap depends on the order: in r²SCAN+U+rVV10 and on the same k-points, another state, with opposed spins and no net moment, has a gap that is 0.08 eV narrower. In the rougher runs, an opposed order at −0.3 meV per V has a gap in r²SCAN+U+rVV10 that is 0.20 eV wider than parallel spins'. The list leaves out further states, from −0.3 up.", "In its magnetic order, a distortion shifts atoms by up to 0.01 Å, which is averaged out in the structure that is given."]}}